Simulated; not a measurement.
{"formula": "ZrNbFe4", "space_group": "P-3m1", "property": "relaxed structure and formation energy", "method": {"name": "r²SCAN", "program": "dft", "known_error": "On magnetic metals in our tests, it missed measured formation enthalpies by 0.08 eV per atom and volumes by 2% on average. Its competing phases and elements may have used any of our builds. Put on one zero, their energies agreed within 0.13 meV per atom in nine of ten, but about one magnetic run in fifty ended in another state."}, "notes": ["A learned potential took the relaxation's first steps, and DFT finished it. No distortion of lower symmetry was looked for, except any that an order of spins or orbitals brings, so the crystal may be unstable against one.", "The hull is built from a list of measured and predicted phases of these elements, in the same method. Most of those were relaxed by a learned potential and then loosely by DFT, which in a few left the potential's cell as it was.", "In our tests the cohesive energies of 22 transition metals missed by 0.4 eV per atom on average, and a compound carries its elements' errors in proportion.", "The states at the Fermi level are averaged over about 0.1 eV.", "A label such as Fe1 counts that element's sites, in the structure's order.", "The formation energy is relative to ω-Zr (lower in r²SCAN than its usual form), bcc Nb and ferromagnetic bcc Fe.", "The relaxed crystal is itself among the listed phases, one from the Materials Project.", "r²SCAN puts the magnetic metals Cr, Fe and Co too low in energy beside many of their compounds, so one that has been made can seem unstable, most of all where that element is among its competing phases. In our tests, the formation energies of CoSb, Co₂P, Zr₂Co, HfCo₂, FeGe, FeSi and Cr₃Si lay about 0.1 to 0.2 eV per atom above measured ones, but those of Pt's alloys with Cr or Fe (CrPt₃, FePt, FePt₃ and Fe₃Pt) lay about as far below.", "A non-collinear magnetic order, of which none was calculated, may be lower.", "r²SCAN can give a metal moments that are too large, or that the real one lacks, and can choose the wrong order."], "values": {"formation_energy_eV_per_atom": -0.103, "energy_above_hull_meV_per_atom": 13, "cohesive_energy_eV_per_atom": 5.23, "band_gap_eV": 0.0, "states_at_fermi_level_per_eV_per_atom": 0.74, "unenhanced_sommerfeld_coefficient_mJ_per_K2_per_mol_of_atoms": 1.74, "density_g_per_cm3": 7.86, "volume_Å3_per_atom": 14.35, "magnetic_order": "ferrimagnetic", "kind_of_order_is_decided_in_this_method": true, "net_moment_μB_per_formula_unit": 8.11, "dimensions_of_bonding": 3, "is_polar": false, "nearest_neighbours_Å": {"Fe–Fe": 2.46, "Nb–Fe": 2.8, "Zr–Fe": 2.91}, "neighbours": {"Zr": "12 Fe (9 at 2.91 and 3 at 2.96 Å), 3 Zr at 3.05 Å and 1 Nb at 3.09 Å", "Nb": "12 Fe (3 at 2.80, 3 at 2.89 and 6 at 2.93 Å), 3 Nb at 2.98 Å and 1 Zr at 3.09 Å", "Fe1": "6 Fe at 2.51 Å and 6 Zr at 2.91 Å [icosahedron]", "Fe2": "6 Fe at 2.46 Å and 6 Nb at 2.89 Å [icosahedron]", "Fe3": "6 Fe (3 at 2.46, 2 at 2.49 and 1 at 2.51 Å), 3 Nb (1 at 2.80 and 2 at 2.93 Å) and 3 Zr (2 at 2.91 and 1 at 2.96 Å) [icosahedron]"}, "lowest_mixture_of_other_formulas": [{"formula": "Nb6Fe7", "space_group": "R-3m", "share_of_atoms": 0.361, "formation_energy_eV_per_atom": -0.033, "structure_is_from": "the Materials Project"}, {"formula": "ZrFe2", "space_group": "Fd-3m", "share_of_atoms": 0.361, "formation_energy_eV_per_atom": -0.199, "structure_is_from": "the Materials Project"}, {"formula": "ZrFe5", "space_group": "F-43m", "share_of_atoms": 0.278, "formation_energy_eV_per_atom": -0.113, "structure_is_by_analogy": true}], "energy_above_that_mixture_meV_per_atom": 13}, "structure": {"cell": {"a": 4.955, "c": 8.099}, "sites": [["Zr", "2d", "1/3", "2/3", 0.0657], ["Nb", "2d", "1/3", "2/3", 0.4477], ["Fe", "1a", 0, 0, 0], ["Fe", "1b", 0, 0, 0.5], ["Fe", "6i", 0.1678, 0.8322, 0.7457]], "relaxed_in": "r²SCAN", "before_relaxation": {"source": "a calculated one from the Materials Project", "space_group": "P-3m1", "cell": {"a": 4.924, "c": 8.047}, "sites": [["Zr", "2d", "1/3", "2/3", 0.0666], ["Nb", "2d", "1/3", "2/3", 0.4442], ["Fe", "1a", 0, 0, 0], ["Fe", "1b", 0, 0, 0.5], ["Fe", "6i", 0.1679, 0.8321, 0.7446]]}}, "notes_on_the_results": {"notes": ["Another structure of this formula, one from the Materials Project in space group F-43m, lies 16 meV per atom above the crystal."]}, "run_times": {"relaxation_and_ground_state": ["The learned potential PET-OMat, first guess at the structure, which DFT may not use (12 atoms): 8 s on 4 vCPUs (AMD EPYC).", "r²SCAN single point, 2 runs (12 atoms, spin-polarised): 37 s (75 k-points) and 88 s (320 k-points, light settings) on 4 vCPUs (Intel Xeon).", "r²SCAN relaxation, 3 runs (spin-polarised): from 22 s (12 atoms, 288 k-points, 6 steps) to 56 s (24 atoms, 120 k-points, 10 steps) on 16 vCPUs, summing to 2.1 min.", "r²SCAN single point, 6 runs (12 atoms, 320 k-points, light settings): from 18 s to 69 s (spin-polarised) on 4 vCPUs (Intel Xeon), summing to 4.4 min.", "r²SCAN single point, 8 runs (spin-polarised): from 14 s (12 atoms, 320 k-points, light settings) to 62 s (24 atoms, 160 k-points, light settings) on 16 vCPUs, summing to 4.7 min.", "r²SCAN single point with band energies (12 atoms, 600 k-points, bands at 173 k-points, spin-polarised): 39 s on 16 vCPUs (Intel Xeon).", "Together these used 2.4 vCPU-hours."]}}